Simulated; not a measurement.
{"material": "C2/m Ni₃Sn₄(100) on Fm-3m Ir(100)", "family": "joints between two conductors", "design": {"substrate": "Ir", "film": "Ni3Sn4", "fit": 1}, "method": "One abrupt interface between two stoichiometric slabs in vacuum, at 0 K, with the film strained to the substrate. Indices are on the axes of each space group's standard setting. Each crystal was relaxed beforehand in r²SCAN+rVV10 in VASP. The learned potential PET-MAD ranked its faces and endings, and with D3 chose the arrangement, and but for magnetic metals and some other magnets set the film's thinning and inner displacements and each slab's far face, which DFT holds as they are. r²SCAN+rVV10 in our DFT code (PAW, 480 eV, dipole correction) relaxed up to 6 Å on each side of the interface, and the same atoms of each slab alone, for up to three pairs of endings. The values are those of the pair with the highest work of separation less the cost of its two cuts, which is the potential's less what the bare slabs gain in DFT.", "check_against_measurements": {"summary": "The works were compared with published values for 30 pairs. The 6 pairs of solid elements, whose values rest on estimated surface energies, were 0.27 J/m² off (root mean square), but the 24 of a metal on a carbide, nitride or boride, mostly measured as liquid drops and then raised by 28% (the median by which the solid metals' calculated surface energies exceed their liquids' measured surface tensions), were 1.3 J/m² too high on average, and their differences hardly beat predicting none (1.15 against 1.26 J/m²). The work functions of 41 faces, nearly all of elements, were 0.31 eV off, and 0.11 eV too low on average. Works between other compounds, and the distance, are unchecked. About a fifth of the library was added after this comparison: most of its magnets, ordered alloys and semimetals, every crystal of over 24 atoms, and those with Pr, Nd or a noble gas.", "properties": {"work of separation": {"bar": "missed, with an error in a change of 1.18 J/m², against a bar of 0.45 and 1.44 for predicting no change", "least_change_taken_as_resolved": "1.45 J/m²"}, "contact potential": {"bar": "missed, with an error in a change of 0.41 eV, against a bar of 0.30 and 0.82 for predicting no change", "least_change_taken_as_resolved": "0.45 eV"}}}, "warnings": ["Nothing tests how far the two crystals would react in time, or whether this interface could be grown. Other faces, endings or oxygen contents can give very different values."], "caution": "Some of these results are doubtful; see the notes after them.", "substrate": {"formula": "Ir", "space_group": "Fm-3m", "lattice_lengths_A": [3.833, 3.833, 3.833], "face": "(100)", "cells_in_the_ending": 1, "outer_planes_before_relaxing": "Ir, Ir at 1.9 Å", "bare_work_function_eV": 5.72}, "film": {"formula": "Ni3Sn4", "space_group": "C2/m", "lattice_lengths_A": [12.135, 4.041, 5.201], "face": "(100)", "cells_in_the_ending": 1, "outer_planes_before_relaxing": "Sn, Ni at 0.5 Å, Ni at 1.3 Å, Sn at 1.8 Å", "on_the_relaxed_bare_face": "each element's outermost atom lies at a depth of 0.0 Å for Sn and 0.7 Å for Ni", "note": "The lattice lengths are the unstrained crystal's, and the bare levels the strained film's.", "bare_work_function_eV": 4.37}, "fit": "2 cells of Ni₃Sn₄(100) on 6 of Ir(100), with [001] along [011], in 44.1 Å² and 70 atoms; the film is strained by +4.2% and +0.6% in the plane and −2.0% along its normal", "values": {"work_of_separation_J_per_m2": 3.83, "shortest_distance_across_A": 2.59, "contact_potential_eV": -1.35}, "standard_errors": {"work_of_separation_J_per_m2": 0.03, "contact_potential_eV": 0.05, "shortest_distance_across_A": 0.05}, "definitions": {"work_of_separation_J_per_m2": "The energy to part the interface into two relaxed slabs, with the film still strained.", "shortest_distance_across_A": "The shortest distance between an atom of the substrate and one of the film.", "contact_potential_eV": "The film's work function less the substrate's, on the bare faces that join.", "standard_errors": "Rough allowances for tied endings, a field in a slab, charge in r²SCAN's bands or a semimetal's gap on the k-mesh. They aren't statistical, and leave out the method's own error."}, "search": ["the learned potential PET-MAD, with D3's dispersion, relaxed 30 placings of 3 pairs of endings, and has a work of separation of 3.54 J/m² for this one", "Ni₃Sn₄ ends, before relaxing and in one cell of its face, in Sn, Ni at 0.5 Å, Ni at 1.3 Å, Sn at 1.8 Å"], "other_endings": ["in the same DFT with Ni₃Sn₄ ending in Ni, Sn at 0.8 Å, Sn at 2.0 Å, Ni at 2.5 Å, which ranks 0.03 J/m² behind: contact potential −1.24 eV and work of separation 3.89 J/m², with a bare work function of 4.47 eV for Ni₃Sn₄ and Ni–Ir nearest across (its joined cell's furthest atom, of Ni, moved 0.86 Å; less sure, for a rearranged bare slab)", "in the same DFT with Ni₃Sn₄ ending in Sn, Ni at 0.8 Å, Sn at 1.7 Å, Sn at 2.9 Å, which ranks 0.53 J/m² behind: contact potential −1.38 eV and work of separation 3.29 J/m², with a bare work function of 4.34 eV for Ni₃Sn₄ and Ni–Ir nearest across (its joined cell's furthest atom, of Ni, moved 1.16 Å; less sure, for the start of a reaction or of mixing)", "another pair of endings ties with the first, in this ranking or in the potential's alone, so its values could have come first"], "bonding": "shortest distance across 2.59 Å (Ni–Ir, the film's atom first); contacts within 1.17 times their covalent radii and 0.7 Å of both atoms' shortest: Ni–Ir 18.2 per nm² at 2.59–2.70 Å, Sn–Ir 27.2 per nm² at 2.64–3.01 Å", "structure": {"cell_A": [[5.42, 0.0, 0.0], [0.0, 8.13, 0.0], [0.0, 0.0, 38.4]], "symbols": "Ir Ir Ir Ir Ir Ir Ir Ir Ir Ir Ir Ir Ir Ir Ir Ir Ir Ir Ir Ir Ir Ir Ir Ir Ir Ir Ir Ir Ir Ir Ir Ir Ir Ir Ir Ir Ir Ir Ir Ir Ir Ir Sn Ni Sn Sn Ni Ni Sn Sn Ni Sn Sn Ni Ni Sn Sn Ni Sn Sn Ni Ni Sn Sn Ni Sn Sn Ni Ni Sn", "substrate_atoms": 42, "positions_from_the_learned_potential_A": [[0.01, 8.12, 7.65], [1.36, 1.35, 9.48], [0.0, 8.13, 11.4], [1.36, 1.36, 13.34], [0.01, 0.0, 15.28], [1.35, 1.33, 17.26], [5.38, 0.0, 19.27], [0.01, 2.7, 7.65], [1.36, 4.06, 9.48], [0.0, 2.71, 11.4], [1.36, 4.07, 13.34], [0.01, 2.69, 15.25], [1.35, 4.07, 17.15], [5.38, 2.78, 19.02], [0.01, 5.41, 7.65], [1.36, 6.77, 9.48], [0.0, 5.42, 11.4], [1.36, 6.78, 13.34], [0.01, 5.44, 15.24], [1.35, 6.8, 17.26], [5.38, 5.36, 19.02], [2.72, 8.12, 7.65], [4.07, 1.35, 9.48], [2.71, 8.13, 11.4], [4.07, 1.36, 13.34], [2.7, 0.0, 15.28], [4.09, 1.34, 17.18], [2.76, 8.13, 19.13], [2.72, 2.7, 7.65], [4.07, 4.06, 9.48], [2.71, 2.71, 11.4], [4.07, 4.07, 13.34], [2.7, 2.69, 15.25], [4.07, 4.07, 17.07], [2.76, 2.76, 18.98], [2.72, 5.41, 7.65], [4.07, 6.77, 9.48], [2.71, 5.42, 11.4], [4.07, 6.78, 13.34], [2.7, 5.45, 15.25], [4.08, 6.79, 17.18], [2.76, 5.37, 18.98], [0.93, 4.07, 30.75], [5.1, 2.04, 29.89], [3.58, 4.07, 29.3], [1.3, 2.04, 28.07], [3.98, 2.04, 27.53], [2.44, 4.07, 26.83], [5.13, 4.07, 26.31], [2.72, 2.08, 25.15], [1.36, 4.07, 24.18], [5.24, 5.99, 23.58], [3.05, 4.07, 21.95], [0.21, 4.07, 21.59], [4.0, 6.38, 21.01], [1.35, 1.73, 20.94], [0.93, 0.01, 30.75], [5.1, 6.1, 29.89], [3.58, 0.01, 29.3], [1.3, 6.1, 28.07], [3.98, 6.1, 27.53], [2.44, 0.01, 26.83], [5.13, 0.0, 26.31], [2.72, 6.06, 25.15], [1.3, 0.0, 24.41], [5.24, 2.15, 23.58], [3.06, 0.0, 22.66], [0.09, 0.0, 22.18], [4.0, 1.76, 21.01], [1.35, 6.4, 20.94]], "relaxed_positions_A": [[0.01, 8.12, 7.65], [1.36, 1.35, 9.48], [0.0, 8.13, 11.4], [1.36, 1.36, 13.34], [-0.0, -0.0, 15.27], [1.35, 1.34, 17.19], [5.42, -0.0, 19.14], [0.01, 2.7, 7.65], [1.36, 4.06, 9.48], [0.0, 2.71, 11.4], [1.36, 4.07, 13.34], [-0.0, 2.71, 15.26], [1.35, 4.06, 17.2], [5.39, 2.73, 19.05], [0.01, 5.41, 7.65], [1.36, 6.77, 9.48], [0.0, 5.42, 11.4], [1.36, 6.78, 13.34], [-0.0, 5.42, 15.26], [1.35, 6.79, 17.19], [5.39, 5.4, 19.05], [2.72, 8.12, 7.65], [4.07, 1.35, 9.48], [2.71, 8.13, 11.4], [4.07, 1.36, 13.34], [2.71, -0.0, 15.27], [4.07, 1.35, 17.17], [2.71, 8.13, 19.07], [2.72, 2.7, 7.65], [4.07, 4.06, 9.48], [2.71, 2.71, 11.4], [4.07, 4.07, 13.34], [2.71, 2.71, 15.26], [4.06, 4.06, 17.13], [2.72, 2.72, 19.04], [2.72, 5.41, 7.65], [4.07, 6.77, 9.48], [2.71, 5.42, 11.4], [4.07, 6.78, 13.34], [2.71, 5.42, 15.26], [4.07, 6.78, 17.17], [2.72, 5.41, 19.04], [0.94, 4.07, 31.11], [5.1, 2.04, 30.24], [3.59, 4.07, 29.66], [1.31, 2.03, 28.43], [3.99, 2.03, 27.89], [2.44, 4.07, 27.19], [5.14, 4.06, 26.67], [2.77, 2.08, 25.46], [1.32, 4.06, 24.74], [5.34, 6.01, 23.89], [3.88, 4.07, 21.15], [0.73, 4.06, 22.3], [4.0, 6.8, 20.89], [1.34, 1.76, 21.09], [0.94, 0.01, 31.11], [5.1, 6.1, 30.24], [3.59, 0.0, 29.66], [1.31, 6.1, 28.43], [3.99, 6.1, 27.89], [2.44, 0.0, 27.19], [5.14, -0.0, 26.67], [2.77, 6.05, 25.46], [1.33, -0.0, 24.76], [5.34, 2.12, 23.89], [3.01, -0.0, 22.89], [0.11, -0.0, 22.47], [4.0, 1.33, 20.89], [1.34, 6.37, 21.09]], "largest_force_eV_per_A": 0.051}, "notes_on_the_results": {"warnings": ["The joined cell has rearranged, moving an atom of Sn in Ni₃Sn₄ by 1.8 Å, and another search could end elsewhere."]}, "run_times": ["structure search with the learned potential PET-MAD and D3 (70 atoms): 222 s on 16 vCPUs (AMD EPYC).", "r²SCAN+rVV10 relaxation of a slab in our DFT code, 7 runs (28 to 70 atoms): 51 to 352 s each on 16 vCPUs (AMD EPYC, Intel Xeon).", "r²SCAN+rVV10 single point of a slab in our DFT code, 7 runs (28 to 70 atoms): 29 to 191 s each on 16 vCPUs (AMD EPYC, Intel Xeon)."]}